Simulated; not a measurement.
{"fragment": "CH2CH", "formula": "C2H3", "face": "HfN(100)", "about": "Part of a network of reactions for the thermal atomic layer deposition of HfN on itself. The slab was cut from the crystal at rev-vdW-DF2's lattice (a = 4.529 Å), and is 6.9 Å thick, with its lowest 50% of atoms held and Hf and N outermost. In rev-vdW-DF2 it had the lowest surface energy of 6 endings with the film's own formula, of 6 low-index faces that aren't polar, each in its smallest cell. In rev-vdW-DF2's tests of this slab with Cl, CO and an adatom, a finer k-mesh than the energies' moved an energy of adsorption by up to 0.02 eV (1.1%), a wider cell (where the site was the same) by 0.01 eV (0.6%), and more held layers by 0.07 eV (3.0%), where the percentages are of those energies' mean size. Its low work function can bring the program's warning of density in the vacuum, but 7.5 Å more vacuum moved the energies of NH₃, NH₂ and Br by at most 0.001 eV (0.1% of their binding). Vibrations are taken on a rigid slab, so by the reduced mass the stretch of a bond to one of its N, other than H's, can be a quarter or more too low.", "method": "Plane-wave PAW DFT. rev-vdW-DF2 made the structures and vibrations, from starts that learned potentials proposed, and r²SCAN+rVV10, optB88-vdW and RPBE are single points on those structures. optB88-vdW is close kin to rev-vdW-DF2, so their agreement shows little, and RPBE has no dispersion, so it binds large fragments too weakly. A star marks what is adsorbed. Each fragment is alone in its cell on a clean face, where a film that grows is crowded and rough. Energies are electronic, with no zero-point energy unless they say so. The slab is Hf40N40, with its lowest 40 atoms held, in a cell of 1.03 nm² by 25 Å, with a dipole correction. Its k-mesh is 2×2 shifted for structures and 3×3 for energies, which are extrapolated from a Gaussian smearing of 0.2 eV. Each energy had a search for lower electronic states. rev-vdW-DF2's also tested for a magnet, and the other methods have spin only where it found one. Free molecules and solids were relaxed in rev-vdW-DF2 too, in cells and meshes of their own, and each method has one cutoff for them and the slab. Atoms count as bonded within 1.22 times the sum of their covalent radii plus 0.1 Å, and hollows of different stacking aren't told apart. Wavenumbers are with the slab held still, so by the reduced mass the stretch of a bond to one of its atoms is too low, by up to about half where that atom is much the lighter.", "search": "The learned potential PET-MAD relaxed 40 starts, which were made by docking it at random sites. It then tried 16 changes to the lowest. Another learned potential relaxed 96 more starts. DFT relaxed 4 of the proposed structures.", "known_errors": ["Against 9 binding energies of H, O and small molecules on Ru, Rh and Ir, derived from measurements, the mean absolute error was 0.33 eV (29% of the mean size) in rev-vdW-DF2, 0.49 (43%) in r²SCAN+rVV10, 0.33 (29%) in optB88-vdW and 0.29 (25%) in RPBE. In rev-vdW-DF2, all of them were too strong. RPBE's error is mostly that of NH₃ and two alkanes, which it binds too weakly or not at all. In rev-vdW-DF2, 7 differences between them of over 0.2 eV (0.61 on average) were 25% off, and 100% had the right sign. So rev-vdW-DF2 missed our pass mark (0.2 eV and 25%, with differences under 50% off and 85% right in sign). Trends between faces are barely tested. No measured case had a halogen, a precursor or a large ligand, or was on Mo or a compound.", "A random 75 early fragments were searched again, about three times as hard and from another seed. In rev-vdW-DF2 that found a state over 0.1 eV lower (3% of a mean formation energy) in 6 of them, by at most 0.8 eV. The larger ones among them had had about 50 to 65 starts on PET-MAD, where later ones have 112."], "formation_energy_eV": {"reaction": "2 CH4(g) → CH2CH* + 2.5 H2(g)", "rev-vdW-DF2": 2.0, "r²SCAN+rVV10": 2.01, "optB88-vdW": 1.84, "RPBE": 2.59, "range": "0.75 eV, 36% of their mean size (0.17 eV without RPBE)", "signs": "agree"}, "in_rev-vdW-DF2": {"bonded": "C to 2 Hf; C to 1 Hf", "bonds_to_the_slab_Å": {"C1–Hf(s)": [2.34, 2.75], "C3–Hf(s)": [2.69]}, "own_bonds_Å": {"C1–H2": 1.11, "C1–C3": 1.37, "C3–H4": 1.1, "C3–H5": 1.1}, "bader_charge_e": -0.74, "bader_charges_e": {"C1": -0.44, "H2": -0.03, "C3": -0.23, "H4": -0.04, "H5": 0.0}, "work_function_eV": {"clean": 2.87, "with_it": 3.09}, "d_band_centre_of_the_bonded_atoms_when_clean_eV": 1.44, "largest_move_of_a_slab_atom_Å": 0.2, "wavenumbers_cm-1": "114 143 245 279 378 515 829 934 997 1217 1304 1463 2881 2933 3018", "poses_and_their_eV_above_it_on_the_structures_mesh": [["C to 2 Hf; C to 1 Hf", 0.0], ["C to 1 Hf", 0.07]], "structure_Å": "C1 0.00 0.00 2.02; H2 -0.26 0.98 2.46; C3 -0.81 -0.99 2.51; H4 -0.63 -2.05 2.28; H5 -1.54 -0.83 3.31; Hf(s) 1.25 0.23 0.05; Hf(s) -1.70 -0.73 -0.01"}, "run_times": ["a search for a fragment's poses with the learned potential PET-MAD (85 atoms): 112 s on 16 vCPUs (Intel Xeon).", "relaxations with a learned potential, and not DFT (85 atoms): 10 s on one shared H100.", "rev-vdW-DF2 relaxation of a slab, 5 runs (80 to 85 atoms): 41 to 205 s each on 16 vCPUs (AMD EPYC, Intel Xeon).", "rev-vdW-DF2 single point on a slab, with a search for lower electronic states, 4 runs (80 to 85 atoms): 50 to 641 s each on 16 vCPUs (AMD EPYC, Intel Xeon).", "r²SCAN+rVV10 single point on a slab, with a search for lower electronic states, 2 runs (80 to 85 atoms): 185 to 420 s each on 16 vCPUs (AMD EPYC, Intel Xeon).", "optB88-vdW single point on a slab, with a search for lower electronic states, 2 runs (80 to 85 atoms): 68 to 82 s each on 16 vCPUs (AMD EPYC).", "RPBE single point on a slab, with a search for lower electronic states, 2 runs (80 to 85 atoms): 60 to 160 s each on 16 vCPUs (AMD EPYC, Intel Xeon).", "rev-vdW-DF2 force constants of an adsorbate by finite differences in the DFT code (85 atoms): 694 s on 16 vCPUs (AMD EPYC)."]}